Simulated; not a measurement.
{"material": "amorphous Si₆₁Al₂₇B₁₂ oxide", "nominal_atomic_percent": {"Al": 9.63, "B": 4.28, "O": 64.35, "Si": 21.75}, "how_its_cells_were_made": "The learned potential PET-MAD-S 1.6 cooled 6 melts of about 101 atoms (starting temperature 4400 to 4500 K) at 120 K/ps, with its pressure corrected to DFT's, to 45% of their starting temperature, and then to 300 K in a few ps. VASP, in r²SCAN+rVV10 without spin, then relaxed each glass's atoms and volume at 0 K. Springs kept the hot anions from pairing. So fast a quench leaves more disorder than a real glass has, and the composition may really crystallise or unmix.", "cells": 6, "density": {"method": "The volume that VASP's r²SCAN+rVV10 gave after the learned potential's quench.", "known_error": "It was 4% from the measured density (root mean square) in 45 oxide glasses and dense films.", "g_per_cm3": 2.29}, "thermal_conductivity": {"method": "Calculated by the harmonic theory of Allen and Feldman, in r²SCAN+rVV10 without spin, by our plane-wave PAW DFT code. That relaxed each cell's atoms again at its volume, to 0.003 eV/Å, and found its force constants by perturbation theory, at 500 eV and Γ. They were interpolated to 4×4×4 wavevectors, with the long-ranged forces of the Born charges. A mode's diffusivity sums its couplings to the others by the heat flux, and we gave that sum's delta function a Gaussian's standard deviation of 1.5 meV, which is four spacings of the lower half of the modes. The modes have Bose–Einstein statistics, and the structure is frozen at every temperature. Anharmonicity, the long free paths of sound waves, any electrons' heat and a film's interfaces are left out.", "known_error": "It usually reads low, and it failed its check on films. For about 55 bulk oxide glasses at room temperature, it gave a median 0.8 of the measured value, and 0.65 to 1.1 for eight in ten. About a quarter of those were measured as diffusivities, which we multiplied by our own heat capacities. For 19 oxide and nitride films the median was 0.8 too, but that range was 0.5 to 1.6, and it predicted the changes between one laboratory's films no better than assuming none. In–Zn and In–Ga–Zn oxides read 0.45 to 0.75, and no oxide of Hf or Zr could be checked. Other temperatures are nearly unchecked, and the cold values can be much lower still, as Si₃N₄'s was at 100 K.", "numerical_tests": "In tests on three to fourteen oxide cells each, other k-points, a higher cutoff or HSE06 moved the value at 300 K by under 2%. Twice the atoms moved Al₂O₃'s by 2%, and SiO₂'s by −1 ± 8%. VASP's force constants, with our own sum, agreed within 3% in two cells.", "cautions": ["Some of these results are doubtful; see the notes after them."], "at_300_k_w_per_m_k": 0.89, "its_standard_error_over_the_cells": 0.03, "by_cell_at_300_k_w_per_m_k": {"1": 0.811, "2": 0.937, "3": 0.871, "4": 1.0, "5": 0.887, "6": 0.828}, "thermal_diffusivity_at_300_k_mm2_per_s": 0.508, "by_temperature_w_per_m_k": {"100 K": 0.438, "150 K": 0.611, "200 K": 0.734, "250 K": 0.823, "300 K": 0.89, "400 K": 0.98, "500 K": 1.04, "600 K": 1.07}, "notes_on_the_results": {"cautions": ["In cell 1, some interpolated modes away from Γ are imaginary, and are left out."]}}, "minimum_thermal_conductivity": {"method": "Cahill and Pohl's formula, for comparison, with the speeds of sound from Voigt's averages of VASP's r²SCAN+rVV10 elastic constants. For those a learned potential proposed how the ions follow a strain.", "known_error": "For about 75 oxides and nitrides, the value at 300 K was a median 1.0 times the measured one, and 0.7 to 1.6 for eight in ten. Such cells' Young's moduli average about a fifth under the measured ones, so the speeds are probably a tenth low.", "longitudinal_and_transverse_speeds_km_per_s": [5.89, 3.46], "at_300_k_w_per_m_k": 1.1, "at_high_temperature_w_per_m_k": 1.2}, "thermodynamics": {"method": "Our harmonic sums over the same r²SCAN+rVV10 modes of our DFT code, at constant volume.", "known_error": "They weren't checked against measurements. They leave out anharmonicity, expansion, the glass transition and the configurational entropy.", "heat_capacity_j_per_g_k": {"100 K": 0.27, "150 K": 0.426, "200 K": 0.558, "250 K": 0.669, "300 K": 0.763, "400 K": 0.905, "500 K": 1.0, "600 K": 1.07}, "vibrational_entropy_at_300_k_j_per_k_and_mole_of_atoms": 14.1, "zero_point_energy_mev_per_atom": 104.0}, "vibrations": {"method": "Our sums over the same harmonic r²SCAN+rVV10 modes and Allen–Feldman diffusivities of our DFT code, with the cells pooled. A participation ratio is 1 where all atoms share a mode's energy equally.", "known_error": "They weren't checked against measurements. In four cells of various glasses, VASP's wavenumbers agreed within about 5 cm⁻¹ (root mean square). So small a cell describes the lowest band poorly, and overstates a localised mode's participation ratio.", "columns": ["per cent of the modes", "their mean diffusivity in mm²/s", "per cent of the conductivity at 300 K", "their mean participation ratio at Γ", "per cent of the infrared intensity at Γ, by the Born charges of every cell"], "by_wavenumber_per_cm": {"0 to 100": [5.9, 0.927, 17.8, 0.47, 0.1], "100 to 200": [11.5, 0.734, 26.8, 0.49, 0.4], "200 to 300": [12.1, 0.582, 20.6, 0.46, 1.5], "300 to 400": [13.1, 0.436, 15.0, 0.46, 4.5], "400 to 500": [10.5, 0.335, 8.1, 0.45, 8.6], "500 to 600": [6.3, 0.307, 3.7, 0.36, 4.6], "600 to 700": [7.1, 0.307, 3.4, 0.29, 5.2], "700 to 800": [7.2, 0.243, 2.2, 0.29, 7.1], "800 to 900": [5.6, 0.152, 0.9, 0.19, 8.6], "900 to 1000": [3.3, 0.062, 0.2, 0.09, 6.6], "1000 to 1100": [6.6, 0.145, 0.5, 0.14, 23.7], "1100 to 1200": [6.5, 0.248, 0.7, 0.18, 16.4], "1200 to 1300": [2.3, 0.181, 0.1, 0.09, 4.4], "1300 to 1400": [0.8, 0.083, 0.0, 0.04, 3.2], "1400 to 1500": [0.9, 0.088, 0.0, 0.04, 3.4], "1500 to 1600": [0.3, 0.046, 0.0, 0.03, 1.2], "1600 to 1700": [0.1, 0.046, 0.0, 0.03, 0.4]}}, "dielectric_response": {"method": "Perturbation theory in r²SCAN+rVV10 by our DFT code, on a shifted 2×2×2 mesh, with the ions' part from the harmonic modes at Γ. One soft mode can dominate that part in a cell, so these are medians over every cell.", "known_error": "These weren't themselves checked against measurements. In 356 oxide cells both constants were a median 2% above those of a method in VASP, whose static constant erred by about 25% against measured oxides. That one was 1.6 to 1.8 times too high for five of nine films with much La or Zr, and only 0.4 to 0.6 of the four highest measured constants, those of Nb₂O₅, SrTa₂O₆, LaLuO₃ and a bismuth borate.", "electronic_dielectric_constant": 2.26, "static_dielectric_constant": 4.54, "mean_born_charges_e": {"Al": 2.68, "B": 2.15, "O": -1.62, "Si": 3.19}}, "run_times": ["r²SCAN+rVV10 relaxation, perturbation theory with a field and Allen–Feldman sums in our DFT code, 6 runs (101 atoms): 394 to 479 s each on 16 vCPUs (AMD EPYC)."]}